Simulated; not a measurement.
{"formula": "K2GeTe3O12", "space_group": "R-3m", "property": "electric field gradients and quadrupole couplings", "method": {"name": "r²SCAN", "program": "dft", "known_error": "In our tests on 74 crystals, 83 quadrupole couplings of various elements lay typically 10% from the measured ones, and within 25% four times in five, though small ones can be far off."}, "notes": ["The gradients are for atoms at rest. Vzz is the tensor's principal value of largest size. A coupling is the size of eQVzz/h, for the isotope's tabulated quadrupole moment Q (Stone, IAEA, INDC(NDS)-0833, 2021). A site's number counts its element's sites in the structure's order.", "Spin–orbit coupling is left out, which can move the gradients at and beside Te. In our tests it moved some heavy elements' by next to nothing, and Bi's in Bi₂Se₃ by over half.", "The remaining notes are on the crystal's structure and ground state.", "The gap in r²SCAN is typically 20 to 30% too narrow, by our tests."], "values": {"sites": {"K": {"Vzz_1e21_V_per_m2": 0.35, "asymmetry": 0.0, "Vzz_axis": "along c", "isotope": "39K", "quadrupole_coupling_size_MHz": 0.512, "highest_NQR_line_MHz": 0.256}, "Ge": {"Vzz_1e21_V_per_m2": -0.59, "asymmetry": 0.0, "isotope": "73Ge", "quadrupole_coupling_size_MHz": 2.78, "highest_NQR_line_MHz": 0.464}, "Te": {"Vzz_1e21_V_per_m2": -16.4, "asymmetry": 0.18}, "O1": {"Vzz_1e21_V_per_m2": 14.7, "asymmetry": 0.48, "isotope": "17O", "quadrupole_coupling_size_MHz": 9.12, "highest_NQR_line_MHz": 2.63}, "O2": {"Vzz_1e21_V_per_m2": 13.7, "asymmetry": 0.65, "isotope": "17O", "quadrupole_coupling_size_MHz": 8.47, "highest_NQR_line_MHz": 2.37}}}, "structure": {"cell": {"a": 7.138, "c": 16.85}, "sites": [["K", "6c", 0, 0, 0.3654], ["Ge", "3a", 0, 0, 0], ["Te", "9d", 0.5, 0, 0.5], ["O", "18h", 0.1288, 0.8712, 0.9409], ["O", "18h", 0.1317, 0.8683, 0.1953]], "relaxed_in": "r²SCAN", "starting_structure": "a guess, made by putting other elements into another crystal's structure, and relaxing or resizing it with learned potentials"}, "ground_state": {"method": "r²SCAN", "program": "dft", "energy_above_hull_meV_per_atom": 0, "magnetic_order": "none"}, "run_times": {"this_property": ["r²SCAN single point with electric field gradients (18 atoms, 196 k-points): 10 s on 4 vCPUs (AMD EPYC)."]}}